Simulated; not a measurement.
{"formula": "LuPt3", "space_group": "Pm-3m", "property": "relaxed structure and ground state", "method": {"name": "revPBE", "program": "dft", "in_general": "The crystal is relaxed with density functional theory in a plane-wave PAW code, using revPBE, a GGA functional, with spin. DFT starts from a learned potential's guess (PET-MAD or PET-OMat) where that lies near the starting structure, and from the starting structure too where the guess goes far. A few collinear magnetic orders are tried wherever a moment survives, and the relaxation keeps the starting symmetry unless such an order lowers it. All this is at 0 K, for perfectly ordered crystals, without zero-point energy, spin–orbit coupling, a Hubbard U or long-range dispersion forces."}, "structure": {"cell": {"a": 4.106}, "sites": [["Lu", "1a", 0, 0, 0], ["Pt", "3c", 0, 0.5, 0.5]], "relaxed_in": "revPBE", "starting_structure": "a measured one from the Crystallography Open Database", "before_relaxation": {"space_group": "Pm-3m", "cell": {"a": 4.027}, "sites": [["Lu", "1a", 0, 0, 0], ["Pt", "3c", 0, 0.5, 0.5]]}}, "values": {"volume_Å3_per_atom": 17.3, "density_g_per_cm3": 18.24, "formation_energy_eV_per_atom": -1.01, "band_gap_eV": 0.0, "magnetic_order": "none"}, "measured": ["Measured at an unlisted temperature: a = 4.027 Å (Erdmann and Keller, Journal of Solid State Chemistry 7, 40, 1973; COD 1523563). The relaxed volume is 6.0% larger."], "notes_on_the_results": {"notes": ["Relaxed LuPt₃: space group Pm-3m, 4 atoms in the primitive cell, 17.30 Å³ per atom, 18.24 g/cm³", "Neighbours: Lu has 12 Pt at 2.90 Å [cuboctahedron]. Pt has 4 Lu at 2.90 Å and 8 Pt at 2.90 Å [cuboctahedron].", "Formation energy: −1.010 eV per atom, from hcp Lu (space group P6_3/mmc) and fcc Pt (space group Fm-3m).", "Magnetism: no moments. No lower state came from starting with parallel spins.", "Band gap (revPBE): none, so it is a metal. The density of states at the Fermi level, averaged over about 0.1 eV, is 0.82 per eV per atom."]}, "run_times": {"this_calculation": ["revPBE single point, 4 runs (4 atoms): from 3 s (128 k-points, spin-polarised) to 4 s (500 k-points, spin-polarised, light settings) on 4 vCPUs, summing to 14 s.", "revPBE relaxation, 2 runs (4 atoms, 5 steps): 5 s (9×9×9 k-mesh) and 9 s (3,456 k-points) on 4 vCPUs (AMD EPYC).", "revPBE single point with band energies (4 atoms, 686 k-points, bands at 118 k-points): 6 s on 4 vCPUs (AMD EPYC).", "Together these used 2.3 vCPU-minutes."]}}